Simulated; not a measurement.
{"formula": "FeRh4Ga5", "space_group": "P4/mmm", "property": "electric field gradients and quadrupole couplings", "method": {"name": "r²SCAN", "program": "dft", "known_error": "In our tests on 74 crystals, none a known magnet or with a U, 83 quadrupole couplings lay typically 10% from the measured ones, but small ones can be far off, and in four salts with nearly degenerate d orbitals Fe's Mössbauer splittings were mostly 1.6 to 3 times too large."}, "notes": ["The gradients are for atoms at rest. Vzz is the tensor's principal value of largest size. A coupling is the size of eQVzz/h, for the isotope's tabulated quadrupole moment Q (Stone, IAEA, INDC(NDS)-0833, 2021). A site's number counts its element's sites in the structure's order.", "The gradients are those of the magnetic state, whose order, uneven filling of the orbitals or slight distortion can give a site a gradient or an asymmetry that the structure's symmetry forbids. Where it makes a site's atoms differ, the largest is given. An NQR line leaves out the hyperfine field of that order, which would split it.", "The remaining notes are on the crystal's structure and ground state.", "r²SCAN puts the magnetic metals Cr, Fe and Co too low in energy beside many of their compounds, so one that has been made can seem unstable, most of all where that element is among its competing phases.", "r²SCAN can give a metal moments that are too large, or that the real one lacks, and can choose the wrong order."], "caution": "Some of these results are doubtful; see the notes after them.", "values": {"sites": {"Fe": {"Vzz_1e21_V_per_m2": -2.09, "asymmetry": 0.94}, "Rh1": {"Vzz_1e21_V_per_m2": 1.55, "asymmetry": 0.3}, "Rh2": {"Vzz_1e21_V_per_m2": -1.05, "asymmetry": 0.67}, "Ga1": {"Vzz_1e21_V_per_m2": -0.12, "asymmetry": 0.46, "Vzz_axis": "along c", "isotope": "69Ga", "quadrupole_coupling_size_MHz": 0.505, "highest_NQR_line_MHz": 0.261}, "Ga2": {"Vzz_1e21_V_per_m2": -1.42, "asymmetry": 0.09, "Vzz_axis": "along c", "isotope": "69Ga", "quadrupole_coupling_size_MHz": 5.86, "highest_NQR_line_MHz": 2.94}, "Ga3": {"Vzz_1e21_V_per_m2": -0.36, "asymmetry": 0.47, "Vzz_axis": "along c", "isotope": "69Ga", "quadrupole_coupling_size_MHz": 1.49, "highest_NQR_line_MHz": 0.771}}}, "structure": {"cell": {"a": 2.973, "c": 15.145}, "sites": [["Fe", "1a", 0, 0, 0], ["Rh", "2g", 0, 0, 0.1999], ["Rh", "2g", 0, 0, 0.4003], ["Ga", "1d", 0.5, 0.5, 0.5], ["Ga", "2h", 0.5, 0.5, 0.097], ["Ga", "2h", 0.5, 0.5, 0.2985]], "relaxed_in": "r²SCAN", "starting_structure": "a calculated one from the Alexandria database"}, "ground_state": {"method": "r²SCAN", "program": "dft", "energy_above_hull_meV_per_atom": 44, "magnetic_order": "antiferromagnetic"}, "notes_on_the_results": {"notes": ["At Ga1, a coarser mesh of k-points changes the gradient by 13%.", "By Löwdin's projections, Ga1's p orbital along the axis of Vzz holds 0.73 electrons, and the two across it 0.72 each on average; Ga2's p orbital along the axis of Vzz holds 0.80 electrons, and the two across it 0.77 each on average; Ga3's p orbital along the axis of Vzz holds 0.72 electrons, and the two across it 0.72 each on average. These counts move charge from anions to cations, so they compare only between sites with like neighbours, and to about 0.03 electron. In our tests an imbalance of under 0.2 electron followed the gradient poorly.", "At Fe, Rh1 and Rh2, a coarser mesh of k-points may change the gradient by up to a quarter, or by 0.04 × 10²¹ V/m² where it is small.", "Where the asymmetry is near 1, Vzz's sign and axis say little.", "The remaining notes are on the crystal's structure and ground state.", "In its magnetic order, a distortion strains the crystal by up to 0.4%, which is averaged out in the structure that is given."]}, "run_times": {"this_property": ["r²SCAN single point with electric field gradients, 2 runs (20 atoms, spin-polarised): 87 s (378 k-points) and 1.9 min (720 k-points) on 16 vCPUs (AMD EPYC).", "r²SCAN single point (20 atoms, 576 k-points, spin-polarised): 3.0 min on 16 vCPUs (AMD EPYC).", "Together these used 1.7 vCPU-hours."]}}